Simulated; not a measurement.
{"series": "Core levels after adsorption of TaCl5 on the bare nonpolar faces of hexagonal semiconductors", "what_changes": "the compound", "about": "These values are gathered from the members' own records, and the series may have further members that aren't given here. A pair of members is compared in the methods that have both. The methods disagree on it if two put it in opposite orders, each by more than any stated margin, and it's otherwise too close to tell if one is within that margin. Signs are counted likewise. A percentage is null where the mean size is within the margin. Agreement between methods doesn't show that they're right.", "quantities": [{"quantity": "Ta 4f7/2 binding energy from the clean face's vacuum level, in eV", "methods_and_checks": ["Plane-wave PAW DFT in VASP 6.6.1, as the difference of total energies with and without a core hole, corrected on a surface for the hole's periodic images. Each functional takes the same structure, which r²SCAN+rVV10 in our DFT code relaxed, mostly from a learned potential's proposal. Each element's binding energies are tied to one measured line, so the functionals' agreement on their size shows little, and it's their changes between members that test them. The runs have a frozen core, and on our test molecules r²SCAN's 2p shifts of Al, Si, P and S were on average 6 to 7% larger than all-electron PySCF's, by up to 0.6 eV, and some metals' were off by as large a share or more. A small shift whose initial- and final-state parts nearly cancel can be off by a larger one. A member with unlike atoms of an element gives the sort that its note names. Unless the quantity names an element, that atom can be of another element from one member to the next, as the one that binds comes first. Outside metals each face has its own zero, its vacuum level, so a change of binding energy between faces includes that of their potentials, and spectra wouldn't show it as it stands. Members can differ in their site and coverage, and their own records have the known errors."], "members": [{"member": "bare AlN(10-10)", "note": "4f7/2 of Ta in TaCl5, bonded to 5 Cl, and to 2 N of the surface; its own record has a doubt; its sort is unchecked against measurements. Its energy was slow to settle, probably as electrons drifted into a level that the hole pulls down, so every functional's value may include some or all of that transfer. Its values, but for PBEsol's, are from a second start, which stops sooner, with less transfer of electrons, and where a transfer is real the first may be the better.", "HSE06": 31.41, "PBEsol": 30.84}, {"member": "bare GaN(10-10)", "note": "4f7/2 of Ta in TaCl5, bonded to 5 Cl, and to 2 N of the surface; its own record has a doubt; its sort is unchecked against measurements. Its energy was slow to settle, probably as electrons drifted into a level that the hole pulls down, so every functional's value may include some or all of that transfer.", "r²SCAN": 31.37, "HSE06": 31.38, "PBEsol": 30.86}]}, {"quantity": "shift from free TaCl5's Ta bonded to 5 Cl, in eV", "methods_and_checks": ["Plane-wave PAW DFT in VASP 6.6.1, as the difference of total energies with and without a core hole, corrected on a surface for the hole's periodic images. Each functional takes the same structure, which r²SCAN+rVV10 in our DFT code relaxed, mostly from a learned potential's proposal. Each element's binding energies are tied to one measured line, so the functionals' agreement on their size shows little, and it's their changes between members that test them. The runs have a frozen core, and on our test molecules r²SCAN's 2p shifts of Al, Si, P and S were on average 6 to 7% larger than all-electron PySCF's, by up to 0.6 eV, and some metals' were off by as large a share or more. A small shift whose initial- and final-state parts nearly cancel can be off by a larger one. A member with unlike atoms of an element gives the sort that its note names. Unless the quantity names an element, that atom can be of another element from one member to the next, as the one that binds comes first. Outside metals each face has its own zero, its vacuum level, so a change of binding energy between faces includes that of their potentials, and spectra wouldn't show it as it stands. Members can differ in their site and coverage, and their own records have the known errors."], "members": [{"member": "bare AlN(10-10)", "note": "4f7/2 of Ta in TaCl5, bonded to 5 Cl, and to 2 N of the surface; counted from free TaCl5's Ta bonded to 5 Cl; its own record has a doubt; its sort is unchecked against measurements. Its energy was slow to settle, probably as electrons drifted into a level that the hole pulls down, so every functional's value may include some or all of that transfer. Its values, but for PBEsol's, are from a second start, which stops sooner, with less transfer of electrons, and where a transfer is real the first may be the better.", "HSE06": -2.43, "PBEsol": -2.41}, {"member": "bare GaN(10-10)", "note": "4f7/2 of Ta in TaCl5, bonded to 5 Cl, and to 2 N of the surface; counted from free TaCl5's Ta bonded to 5 Cl; its own record has a doubt; its sort is unchecked against measurements. Its energy was slow to settle, probably as electrons drifted into a level that the hole pulls down, so every functional's value may include some or all of that transfer.", "r²SCAN": -2.48, "HSE06": -2.47, "PBEsol": -2.39}]}, {"quantity": "Cl 2p3/2 binding energy from the clean face's vacuum level, in eV", "methods_and_checks": ["Plane-wave PAW DFT in VASP 6.6.1, as the difference of total energies with and without a core hole, corrected on a surface for the hole's periodic images. Each functional takes the same structure, which r²SCAN+rVV10 in our DFT code relaxed, mostly from a learned potential's proposal. Each element's binding energies are tied to one measured line, so the functionals' agreement on their size shows little, and it's their changes between members that test them. The runs have a frozen core, and on our test molecules r²SCAN's 2p shifts of Al, Si, P and S were on average 6 to 7% larger than all-electron PySCF's, by up to 0.6 eV, and some metals' were off by as large a share or more. A small shift whose initial- and final-state parts nearly cancel can be off by a larger one. A member with unlike atoms of an element gives the sort that its note names. Unless the quantity names an element, that atom can be of another element from one member to the next, as the one that binds comes first. Outside metals each face has its own zero, its vacuum level, so a change of binding energy between faces includes that of their potentials, and spectra wouldn't show it as it stands. Members can differ in their site and coverage, and their own records have the known errors."], "members": [{"member": "bare AlN(10-10)", "note": "2p3/2 of Cl in TaCl5, bonded to Ta, and to Al of the surface; its own record has a doubt; its sort is unchecked against measurements", "r²SCAN": 204.19, "HSE06": 204.18, "PBEsol": 204.22}, {"member": "bare GaN(10-10)", "note": "2p3/2 of Cl in TaCl5, bonded to Ta, and to Ga of the surface; its own record has a doubt; its sort is unchecked against measurements", "r²SCAN": 204.06, "HSE06": 204.04, "PBEsol": 204.11}], "agreement": {"margin": 0.1, "all methods": {"on_each_member's_sign": {"agree": 2, "disagree": 0}, "on_each_pair's_order": {"agree": 1, "disagree": 0}}, "HSE06 against r²SCAN": {"on_each_member's_sign": {"agree": 2, "disagree": 0}, "on_each_pair's_order": {"agree": 1, "disagree": 0}, "mean_difference": -0.015, "mean_absolute_difference_as_percent_of_the_mean_size": 0.0, "mean_absolute_difference_in_changes_between_members_as_percent_of_their_mean_size": 7.7}, "PBEsol against r²SCAN": {"on_each_member's_sign": {"agree": 2, "disagree": 0}, "on_each_pair's_order": {"agree": 1, "disagree": 0}, "mean_difference": 0.04, "mean_absolute_difference_as_percent_of_the_mean_size": 0.0, "mean_absolute_difference_in_changes_between_members_as_percent_of_their_mean_size": 15.4}}}, {"quantity": "shift from free TaCl5's Cl bonded to Ta, in eV", "methods_and_checks": ["Plane-wave PAW DFT in VASP 6.6.1, as the difference of total energies with and without a core hole, corrected on a surface for the hole's periodic images. Each functional takes the same structure, which r²SCAN+rVV10 in our DFT code relaxed, mostly from a learned potential's proposal. Each element's binding energies are tied to one measured line, so the functionals' agreement on their size shows little, and it's their changes between members that test them. The runs have a frozen core, and on our test molecules r²SCAN's 2p shifts of Al, Si, P and S were on average 6 to 7% larger than all-electron PySCF's, by up to 0.6 eV, and some metals' were off by as large a share or more. A small shift whose initial- and final-state parts nearly cancel can be off by a larger one. A member with unlike atoms of an element gives the sort that its note names. Unless the quantity names an element, that atom can be of another element from one member to the next, as the one that binds comes first. Outside metals each face has its own zero, its vacuum level, so a change of binding energy between faces includes that of their potentials, and spectra wouldn't show it as it stands. Members can differ in their site and coverage, and their own records have the known errors."], "members": [{"member": "bare AlN(10-10)", "note": "2p3/2 of Cl in TaCl5, bonded to Ta, and to Al of the surface; counted from free TaCl5's Cl bonded to Ta (the mean of 5 such atoms, at 205.97 eV in r²SCAN, which lie from 205.54 to 206.26); its own record has a doubt; its sort is unchecked against measurements", "r²SCAN": -1.78, "HSE06": -1.83, "PBEsol": -1.75}, {"member": "bare GaN(10-10)", "note": "2p3/2 of Cl in TaCl5, bonded to Ta, and to Ga of the surface; counted from free TaCl5's Cl bonded to Ta (the mean of 5 such atoms, at 205.97 eV in r²SCAN, which lie from 205.54 to 206.26); its own record has a doubt; its sort is unchecked against measurements", "r²SCAN": -1.9, "HSE06": -1.96, "PBEsol": -1.86}], "agreement": {"margin": 0.1, "all methods": {"on_each_member's_sign": {"agree": 2, "disagree": 0}, "on_each_pair's_order": {"agree": 1, "disagree": 0}}, "HSE06 against r²SCAN": {"on_each_member's_sign": {"agree": 2, "disagree": 0}, "on_each_pair's_order": {"agree": 1, "disagree": 0}, "mean_difference": -0.055, "mean_absolute_difference_as_percent_of_the_mean_size": 3.0, "mean_absolute_difference_in_changes_between_members_as_percent_of_their_mean_size": 8.3}, "PBEsol against r²SCAN": {"on_each_member's_sign": {"agree": 2, "disagree": 0}, "on_each_pair's_order": {"agree": 1, "disagree": 0}, "mean_difference": 0.035, "mean_absolute_difference_as_percent_of_the_mean_size": 1.9, "mean_absolute_difference_in_changes_between_members_as_percent_of_their_mean_size": 8.3}}}, {"quantity": "shift from the substrate's own line, of a surface atom that the species has changed, in eV", "methods_and_checks": ["Plane-wave PAW DFT in VASP 6.6.1, as the difference of total energies with and without a core hole, corrected on a surface for the hole's periodic images. Each functional takes the same structure, which r²SCAN+rVV10 in our DFT code relaxed, mostly from a learned potential's proposal. Each element's binding energies are tied to one measured line, so the functionals' agreement on their size shows little, and it's their changes between members that test them. The runs have a frozen core, and on our test molecules r²SCAN's 2p shifts of Al, Si, P and S were on average 6 to 7% larger than all-electron PySCF's, by up to 0.6 eV, and some metals' were off by as large a share or more. A small shift whose initial- and final-state parts nearly cancel can be off by a larger one. A member with unlike atoms of an element gives the sort that its note names. Unless the quantity names an element, that atom can be of another element from one member to the next, as the one that binds comes first. Outside metals each face has its own zero, its vacuum level, so a change of binding energy between faces includes that of their potentials, and spectra wouldn't show it as it stands. Members can differ in their site and coverage, and their own records have the known errors."], "members": [{"member": "bare AlN(10-10)", "note": "2p3/2 of surface Al bonded to 3 N, and to Cl of the species; the mean of 2 at 0.36 and 2 at 1.15 in r²SCAN; its own record has a doubt; its sort is unchecked against measurements", "r²SCAN": 0.76, "HSE06": 0.8, "PBEsol": 0.7}, {"member": "bare GaN(10-10)", "note": "2p3/2 of surface Ga bonded to 3 N, and to Cl of the species; the mean of 2 at 0.27 and 2 at 0.94 in r²SCAN; its own record has a doubt; its sort is unchecked against measurements", "r²SCAN": 0.61, "HSE06": 0.65, "PBEsol": 0.56}], "agreement": {"margin": 0.1, "all methods": {"on_each_member's_sign": {"agree": 2, "disagree": 0}, "on_each_pair's_order": {"agree": 1, "disagree": 0}}, "HSE06 against r²SCAN": {"on_each_member's_sign": {"agree": 2, "disagree": 0}, "on_each_pair's_order": {"agree": 1, "disagree": 0}, "mean_difference": 0.04, "mean_absolute_difference_as_percent_of_the_mean_size": 5.8, "mean_absolute_difference_in_changes_between_members_as_percent_of_their_mean_size": 0.0}, "PBEsol against r²SCAN": {"on_each_member's_sign": {"agree": 2, "disagree": 0}, "on_each_pair's_order": {"agree": 1, "disagree": 0}, "mean_difference": -0.055, "mean_absolute_difference_as_percent_of_the_mean_size": 8.0, "mean_absolute_difference_in_changes_between_members_as_percent_of_their_mean_size": 6.7}}}]}